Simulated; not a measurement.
{"formula": "LaMg2Pd4Al", "space_group": "R-3m", "property": "Bader charges", "method": {"name": "r²SCAN, with Bader's analysis of the density", "program": "our DFT code", "known_error": "In our tests on over 100 crystals, our DFT code's and VASP's mean charges of an element differed by 0.01 e in the median, and by about 0.3 e at most, in perchlorates, where our DFT code's match a calculation with all the electrons."}, "notes": ["Sites are numbered by element in the order of the structure's list, and are given only where an element's atoms differ by 0.05 e or more.", "A Bader charge is not an oxidation state: in a salt it's usually smaller, and in an alloy it also counts how the atoms share the space.", "Our own script averages the atoms' charges, and gives any maximum of the density on a bond between two like atoms of a non-metal or metalloid to those atoms.", "Electrons between the atoms, as in an electride, count as an atom's unless the density has a maximum there."], "structure": {"cell": {"a": 4.396, "c": 26.472}, "sites": [["La", "3a", 0, 0, 0], ["Mg", "6c", 0, 0, 0.2358], ["Pd", "6c", 0, 0, 0.1348], ["Pd", "6c", 0, 0, 0.4044], ["Al", "3b", 0, 0, 0.5]], "relaxed_in": "r²SCAN", "starting_structure": "a calculated one from the Alexandria database"}, "values": {"mean_charges_e": {"La": 1.52, "Mg": 1.55, "Pd": -1.57, "Al": 1.67}, "charges_of_unlike_sites_e": {"Pd1": -1.37, "Pd2": -1.77}, "mean_basin_volumes_Å3": {"La": 23.5, "Mg": 6.0, "Pd": 26.2, "Al": 7.5}}, "ground_state": {"method": "r²SCAN", "program": "our DFT code", "energy_above_hull_meV_per_atom": 61, "magnetic_order": "none"}, "run_times": {"this_property": ["Our DFT code, r²SCAN single point with Bader charges (8 atoms, 722 k-points): 41 s on 4 vCPUs (Intel Xeon)."]}}